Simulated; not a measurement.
{"material": "amorphous SiO₂/largely crystalline HfO₂ with an oxide layer of 75% Eu and 25% U", "family": "dipole layers between amorphous silica and largely crystalline hafnia", "design": {"dopant": "Eu", "codopant": "U", "share": 25}, "added_cations_1e14_per_cm2": {"Eu": 5.44, "U": 1.81}, "method": "Learned potentials made this structure. NEP89 quenched the two films, and PET-MAD relaxed them, and then, with every mass set to 25 u, melted the middle of the stack at 5000 K, held it at 3200 K for 4.5 ps, cooled it to 1400 K in 9 ps and then to 100 K, and relaxed it. r²SCAN in VASP at 420 eV (PAW, Γ point, dipole correction) then relaxed it for up to 12 steps, towards 0.12 eV/Å. Atoms tagged 0 stayed where the potentials put them, and those tagged 2 moved as one body. A threshold shift is the vacuum step of a blank, which is the same stack with a layer of HfO₂, less this stack's. The learned potential is poor for open 4f shells, so it melted Y in place of Eu, and only the DFT relaxation tells the two apart. There Eu is trivalent, with its 4f electrons held in the core, so their levels are left out of the gap. Our DFT code has no PAW file of Eu, Gd or Yb with 4f in the core, so VASP calculated these cells. The undoped ones are our DFT code's.", "check_against_measurements": "This method missed its check: for six elements, differences between mean shifts were 0.32 V off, where 0.25 was allowed and predicting no change gives 0.44. That supports a large change's direction, and not its size. The other quantities are unchecked. No measured shift was compared for Eu. No measured shift was compared for U.", "limits": "There is no silicon channel, gate metal or fixed charge, and the layer was put at the interface by hand. The potentials have no explicit long-range electrostatics. PET-MAD's energies favour large dipoles more than r²SCAN's do, so it probably exaggerates differences between layers. The slab's free faces can set its gap. The melt's height is fixed by an assumed volume for each oxide, which the added thickness mostly repeats.", "note": "This is one small glass. Its step scatters from glass to glass by 0.6 to 1.2 V, depending on the layer, so only the mean of many is a prediction. A state's shares are of its weight inside VASP's PAW spheres, and another division would give other shares.", "zero_of_the_shifts": "The blank only adds HfO₂ to HfO₂, which should shift nothing, yet its vacuum step lies 0.26 ± 0.05 V from that of the stack with no layer, for an unknown cause. So the zero of these shifts is unsure by about that much, and those from the blank were mostly more negative than the measured ones.", "threshold_shift_of_all_cells_V": {"mean": -0.337, "standard_error": 0.071, "cells": 123, "mean_from_the_stack_with_no_layer": -0.099}, "r2SCAN": {"vacuum_step_hafnia_less_silica_eV": -1.929, "slab_gap_eV": 1.726, "highest_filled_state_shares": {"O": 0.94, "Si": 0.01, "Hf": 0.01, "U": 0.04, "Eu": 0.02}, "lowest_empty_state_shares": {"O": 0.03, "Si": 0.0, "Hf": 0.0, "U": 0.96, "Eu": 0.0}, "threshold_shift_V": 0.248, "largest_force_left_eV_per_angstrom": 0.056, "dopants": {"Eu": {"effective_coordination_number": 5.38, "oxygen_bond_angstrom": 2.31, "share_of_its_oxygens_on_Si": 0.41, "share_of_its_oxygens_on_Hf": 0.52}, "U": {"effective_coordination_number": 4.37, "oxygen_bond_angstrom": 2.017, "share_of_its_oxygens_on_Si": 0.22, "share_of_its_oxygens_on_Hf": 0.11}}, "Si_O_Si_bridges": 42, "oxygens_on_one_Si": 13, "O_O_bonds": 0}, "structure_from_the_learned_potentials": {"cell_angstrom": [10.5, 10.5, 30.0], "elements": "O O Si O O Si O Si Si O O O Si O O O O O O O O O O Si O O O O O Si Si O Si Si O O O O Si O O O O Si Si O Si Si Si O O Si Si O Si O O O Si O O O Si O Si O O Si O O O Si O O Hf O O O Hf O Hf O O O O O O Hf O O Hf O O O O O Hf O Hf O Hf O Hf O Hf Hf O Hf Hf Hf O Hf O O Hf O O Hf O Hf O Hf O O O O O O O O Hf Hf O Hf O O O O Hf O Hf O O O O O O U O O O O Eu Eu O Eu O O Eu O O U O Eu O O Eu", "tags": "10111001000001111011110001100110010111100010001010000010110100100001101012122121121112211211112112221122221222212121212211221221111211122221121211111111111111111111111", "positions_angstrom": [[6.516, 9.581, 10.963], [4.267, 9.809, 8.997], [3.471, 1.69, 11.566], [1.176, 1.203, 16.281], [0.532, 8.988, 12.889], [1.011, 0.326, 6.95], [6.202, 9.382, 7.077], [1.652, 5.23, 16.955], [4.406, 6.244, 7.418], [1.91, 1.123, 5.848], [3.037, 5.492, 7.809], [6.726, 3.792, 5.389], [10.164, 8.204, 6.837], [0.953, 6.271, 10.418], [5.503, 3.556, 16.308], [2.262, 8.424, 14.613], [7.235, 7.457, 11.929], [7.624, 4.59, 7.807], [2.337, 9.063, 10.595], [4.646, 0.682, 11.958], [2.341, 1.799, 12.776], [2.752, 1.152, 10.238], [8.337, 10.475, 8.067], [10.288, 6.881, 9.378], [7.386, 8.302, 9.116], [1.913, 3.989, 9.552], [8.953, 9.594, 11.346], [5.408, 3.419, 7.671], [9.9, 5.67, 8.372], [7.736, 0.303, 14.612], [6.241, 0.346, 11.864], [10.489, 1.35, 7.655], [3.357, 1.663, 6.375], [1.601, 4.831, 10.878], [8.288, 2.269, 6.735], [0.834, 3.751, 11.84], [4.059, 3.194, 11.395], [6.69, 0.171, 13.396], [7.825, 8.496, 10.723], [9.252, 4.658, 5.885], [2.946, 2.609, 7.656], [0.332, 9.541, 6.224], [7.029, 1.667, 11.381], [2.288, 4.052, 7.984], [7.985, 3.82, 6.417], [8.599, 2.178, 9.371], [7.78, 2.848, 10.625], [4.647, 9.438, 7.456], [2.775, 10.165, 9.542], [0.233, 6.815, 6.202], [1.908, 10.267, 8.174], [6.268, 4.406, 8.66], [8.918, 1.454, 7.974], [4.84, 5.424, 6.053], [0.783, 2.394, 12.785], [10.433, 8.205, 8.451], [3.17, 9.32, 17.142], [6.563, 3.82, 10.09], [7.622, 9.087, 7.73], [9.103, 7.169, 10.475], [4.16, 0.255, 6.603], [5.475, 5.844, 8.627], [9.861, 10.038, 12.6], [4.175, 7.852, 7.209], [10.364, 5.351, 6.84], [8.543, 8.26, 6.678], [1.026, 4.237, 6.983], [4.118, 4.486, 12.376], [0.589, 2.852, 14.334], [4.233, 2.712, 5.459], [10.318, 1.135, 12.392], [5.255, 3.833, 6.074], [0.597, 2.159, 18.884], [6.746, 0.64, 24.551], [6.763, 2.515, 20.5], [6.749, 4.14, 24.561], [1.495, 0.638, 24.551], [5.968, 0.644, 20.918], [2.79, 9.381, 24.182], [0.516, 4.058, 17.142], [6.445, 5.827, 20.326], [9.516, 2.388, 22.792], [8.452, 9.62, 19.649], [8.641, 2.128, 19.901], [5.411, 9.138, 18.748], [9.188, 7.64, 24.603], [6.794, 5.887, 22.599], [9.688, 0.598, 19.159], [5.564, 4.081, 21.039], [6.791, 9.39, 22.594], [1.344, 6.063, 20.275], [0.371, 0.583, 21.015], [2.724, 7.703, 20.161], [7.62, 7.275, 19.518], [6.795, 2.397, 22.597], [5.526, 7.581, 21.006], [9.576, 3.919, 18.973], [1.543, 5.884, 22.599], [2.793, 2.384, 24.185], [6.747, 7.641, 24.552], [6.53, 9.224, 20.269], [8.606, 3.422, 17.302], [8.042, 9.387, 24.178], [4.263, 9.383, 22.792], [0.129, 0.638, 23.078], [8.043, 2.386, 24.182], [3.07, 4.465, 16.552], [8.043, 5.887, 24.184], [2.792, 5.882, 24.187], [0.128, 7.637, 23.078], [3.936, 7.634, 24.609], [2.302, 0.47, 17.759], [3.941, 4.133, 24.611], [0.64, 9.57, 18.788], [5.377, 7.635, 23.081], [0.243, 7.731, 20.85], [4.265, 5.885, 22.798], [10.006, 2.38, 16.121], [1.494, 7.634, 24.554], [0.132, 4.138, 23.082], [3.104, 3.532, 19.726], [1.688, 9.376, 20.532], [9.187, 0.635, 24.602], [9.514, 9.388, 22.786], [9.598, 6.51, 13.463], [3.935, 0.629, 24.605], [1.545, 2.394, 22.598], [10.153, 5.925, 19.113], [3.528, 1.918, 17.36], [2.698, 0.527, 19.836], [4.353, 3.716, 18.125], [5.382, 4.137, 23.085], [4.649, 7.242, 16.013], [1.78, 2.358, 20.484], [5.873, 2.501, 18.736], [4.268, 2.387, 22.798], [1.541, 9.385, 22.595], [9.191, 4.135, 24.605], [5.377, 0.635, 23.079], [0.536, 4.119, 20.805], [9.409, 7.851, 18.855], [1.498, 4.137, 24.56], [5.174, 5.578, 18.737], [9.515, 5.887, 22.795], [3.774, 0.474, 14.89], [9.477, 7.998, 16.977], [5.51, 5.24, 12.617], [7.997, 5.746, 12.646], [4.422, 8.415, 13.309], [2.152, 5.919, 18.398], [7.906, 4.472, 19.974], [9.162, 0.922, 17.304], [6.924, 1.952, 16.866], [2.842, 2.492, 15.219], [2.892, 5.469, 11.742], [0.057, 7.894, 15.058], [9.058, 9.924, 14.098], [8.536, 3.859, 11.647], [5.226, 5.266, 15.038], [3.676, 4.086, 13.89], [1.209, 6.312, 15.898], [4.143, 9.084, 15.134], [8.34, 1.817, 14.957], [2.407, 7.976, 12.362], [6.8, 10.442, 15.879], [7.35, 5.405, 14.453], [4.087, 7.533, 18.314]]}, "structure_after_r2SCAN": {"cell_angstrom": [10.5, 10.5, 30.0], "elements": "O O Si O O Si O Si Si O O O Si O O O O O O O O O O Si O O O O O Si Si O Si Si O O O O Si O O O O Si Si O Si Si Si O O Si Si O Si O O O Si O O O Si O Si O O Si O O O Si O O Hf O O O Hf O Hf O O O O O O Hf O O Hf O O O O O Hf O Hf O Hf O Hf O Hf Hf O Hf Hf Hf O Hf O O Hf O O Hf O Hf O Hf O O O O O O O O Hf Hf O Hf O O O O Hf O Hf O O O O O O U O O O O Eu Eu O Eu O O Eu O O U O Eu O O Eu", "tags": "10111001000001111011110001100110010111100010001010000010110100100001101012122121121112211211112112221122221222212121212211221221111211122221121211111111111111111111111", "positions_angstrom": [[6.59, 9.633, 10.898], [4.267, 9.809, 8.997], [3.502, 1.664, 11.489], [1.268, 0.874, 16.098], [0.65, 8.891, 12.827], [1.011, 0.326, 6.95], [6.202, 9.382, 7.077], [1.741, 4.954, 16.814], [4.406, 6.244, 7.418], [1.91, 1.123, 5.848], [3.037, 5.492, 7.809], [6.726, 3.792, 5.389], [10.164, 8.204, 6.837], [0.946, 6.25, 10.432], [5.553, 3.2, 16.23], [2.421, 8.24, 14.591], [7.277, 7.547, 11.97], [7.624, 4.59, 7.807], [2.327, 9.03, 10.544], [4.656, 0.64, 11.89], [2.402, 1.755, 12.72], [2.734, 1.138, 10.196], [8.337, 10.475, 8.067], [10.288, 6.881, 9.378], [7.386, 8.302, 9.116], [1.898, 3.972, 9.543], [9.068, 9.539, 11.225], [5.408, 3.419, 7.671], [9.9, 5.67, 8.372], [7.804, 0.072, 14.492], [6.254, 0.359, 11.821], [10.489, 1.35, 7.655], [3.357, 1.663, 6.375], [1.592, 4.795, 10.871], [8.288, 2.269, 6.735], [0.861, 3.691, 11.832], [4.114, 3.153, 11.275], [6.707, 0.144, 13.335], [7.856, 8.517, 10.692], [9.252, 4.658, 5.885], [2.946, 2.609, 7.656], [0.332, 9.541, 6.224], [7.0, 1.717, 11.387], [2.288, 4.052, 7.984], [7.985, 3.82, 6.417], [8.599, 2.178, 9.371], [7.8, 2.846, 10.616], [4.647, 9.438, 7.456], [2.77, 10.15, 9.522], [0.233, 6.815, 6.202], [1.908, 10.267, 8.174], [6.268, 4.406, 8.66], [8.918, 1.454, 7.974], [4.84, 5.424, 6.053], [0.826, 2.309, 12.734], [10.433, 8.205, 8.451], [3.336, 9.096, 17.079], [6.622, 3.879, 10.104], [7.622, 9.087, 7.73], [9.05, 7.092, 10.45], [4.16, 0.255, 6.603], [5.475, 5.844, 8.627], [9.972, 9.922, 12.504], [4.175, 7.852, 7.209], [10.364, 5.351, 6.84], [8.543, 8.26, 6.678], [1.026, 4.237, 6.983], [4.194, 4.426, 12.279], [0.633, 2.7, 14.293], [4.233, 2.712, 5.459], [10.4, 1.028, 12.323], [5.255, 3.833, 6.074], [0.755, 1.738, 18.725], [6.871, 0.25, 24.369], [6.875, 2.143, 20.36], [6.874, 3.75, 24.379], [1.62, 0.248, 24.37], [6.116, 0.261, 20.776], [2.915, 8.991, 24.001], [0.682, 3.717, 17.073], [6.583, 5.445, 20.194], [9.641, 1.998, 22.61], [8.635, 9.224, 19.55], [8.71, 1.72, 19.685], [5.692, 8.886, 18.588], [9.312, 7.25, 24.422], [6.919, 5.497, 22.417], [9.814, 0.214, 19.009], [5.669, 3.71, 20.878], [6.916, 9.0, 22.412], [1.491, 5.663, 20.112], [0.477, 0.208, 20.849], [2.841, 7.338, 20.106], [7.764, 6.886, 19.418], [6.92, 2.006, 22.415], [5.633, 7.211, 20.802], [9.693, 3.551, 18.882], [1.668, 5.494, 22.417], [2.918, 1.994, 24.003], [6.872, 7.251, 24.371], [6.727, 8.852, 20.156], [8.735, 3.086, 17.206], [8.167, 8.997, 23.996], [4.388, 8.993, 22.61], [0.254, 0.248, 22.896], [8.168, 1.996, 24.0], [3.213, 4.249, 16.482], [8.168, 5.497, 24.002], [2.916, 5.492, 24.005], [0.253, 7.247, 22.896], [4.061, 7.244, 24.428], [2.321, 0.194, 17.636], [4.066, 3.742, 24.429], [0.801, 9.244, 18.621], [5.502, 7.244, 22.9], [0.382, 7.359, 20.673], [4.39, 5.494, 22.617], [10.107, 2.079, 16.021], [1.62, 7.244, 24.372], [0.257, 3.747, 22.9], [3.072, 3.405, 19.618], [1.814, 9.018, 20.376], [9.312, 0.244, 24.421], [9.639, 8.998, 22.604], [9.6, 6.387, 13.255], [4.06, 0.239, 24.423], [1.67, 2.004, 22.416], [10.254, 5.522, 19.03], [3.511, 1.69, 17.344], [2.82, 0.198, 19.735], [4.426, 3.414, 18.053], [5.507, 3.746, 22.904], [4.804, 7.041, 15.975], [1.914, 2.009, 20.331], [5.877, 2.157, 18.671], [4.393, 1.997, 22.616], [1.666, 8.995, 22.414], [9.316, 3.745, 24.423], [5.502, 0.244, 22.898], [0.594, 3.7, 20.666], [9.544, 7.454, 18.778], [1.623, 3.747, 24.378], [5.33, 5.226, 18.596], [9.64, 5.497, 22.613], [3.936, 0.264, 14.851], [9.59, 7.646, 16.91], [5.595, 5.201, 12.448], [7.961, 5.73, 12.449], [4.573, 8.27, 13.278], [2.181, 5.747, 18.213], [8.017, 4.069, 19.862], [9.298, 0.568, 17.166], [7.015, 1.573, 16.84], [2.959, 2.278, 15.128], [2.926, 5.395, 11.705], [0.15, 7.644, 14.957], [9.094, 9.716, 13.934], [8.615, 3.819, 11.629], [5.374, 5.045, 15.045], [3.821, 3.967, 13.787], [1.255, 5.916, 15.656], [4.311, 8.878, 15.128], [8.433, 1.555, 14.887], [2.553, 7.852, 12.28], [6.898, 10.08, 15.738], [7.466, 5.335, 14.299], [4.284, 7.264, 18.298]]}, "run_times": ["melt and quench of 2 cells with the learned potential PET-MAD, 64 runs (167 atoms): 3,577 to 6,317 s each on 4 vCPUs (AMD EPYC, Intel Xeon).", "r²SCAN relaxation in VASP, 128 runs (167 atoms): 1,064 to 16,756 s each on 16 vCPUs (AMD EPYC, Intel Xeon).", "HSE06 single point in VASP, 4 runs (167 atoms): 1,799 to 2,546 s each on 16 vCPUs (AMD EPYC)."]}